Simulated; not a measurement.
{"series": "SiH3N(CH3)2* → SiH2N(CH3)2* + H* on NiSi(111)", "what_changes": "the layer that covers the face", "about": "These values are gathered from the members' own records, and the series may have further members that aren't given here. A pair of members is compared in the methods that have both. The methods disagree on it if two put it in opposite orders, each by more than any stated margin, and it's otherwise too close to tell if one is within that margin. Signs are counted likewise. A percentage is null where the mean size is within the margin. Agreement between methods doesn't show that they're right.", "quantities": [{"quantity": "the top above the free molecule, in eV", "methods_and_checks": ["Plane-wave PAW DFT. rev-vdW-DF2 made the structures and vibrations, from starts that learned potentials proposed, and r²SCAN+rVV10, optB88-vdW and RPBE are single points on those structures. optB88-vdW is close kin to rev-vdW-DF2, so their agreement shows little. RPBE has no dispersion, so it binds large fragments too weakly, to the slab and to each other. A star marks what is adsorbed. Energies are electronic, with no zero-point energy unless they say so. PET-MAD ran with D3 dispersion. A covered cell keeps its whole layer, and no barrier to getting through that is counted. Against 15 barriers of small molecules on Ru, Rh, Ir and NiAl, derived from measurements (three are those of functionals that match molecular beams, one of them RPBE), the mean absolute error was 0.41 eV (46% of the mean size) in rev-vdW-DF2, 0.50 (55%) in r²SCAN+rVV10, 0.35 (39%) in optB88-vdW and 0.16 (18%) in RPBE. On average rev-vdW-DF2 put the 7 from the gas 0.56 eV (77%) too low, the 5 splittings on the surface 0.29 eV (31%) too low and the 3 recombinations 0.28 eV (22%) too high. In rev-vdW-DF2, 29 differences between them of over 0.2 eV (0.87 on average) were 58% off, and 86% had the right sign. So rev-vdW-DF2 missed our pass mark (0.2 eV and 25%, with differences under 50% off and 85% right in sign). RPBE met it. Trends between faces are barely tested. No measured case had a halogen, a precursor or a large ligand, or was on Mo or a silicide. That check is of clean faces. Among spectators only two values were checked, water's binding among O on Ru and CO's barrier to burning among O on Rh (with 0.44 of a layer, against the measured 0.5), and the mean absolute error was 0.18 eV (20% of the mean size) in rev-vdW-DF2, 0.33 (37%) in r²SCAN+rVV10, 0.18 (21%) in optB88-vdW and 0.27 (30%) in RPBE. These are too few for a pass."], "members": [{"member": "none", "note": "The saddle's mode hardly changes the reacting Si–H distance, so it's mainly another motion, such as a turn, a slide or an approach to the slab.", "rev-vdW-DF2": -1.13, "r²SCAN+rVV10": -1.33, "optB88-vdW": -1.11, "RPBE": 0.03}, {"member": "iPr-dad*, 1 in the cell, or 0.6 a nm² (iPr-dad is 1,4-diisopropyl-1,4-diazabutadiene, C8H16N2)", "note": "Its own record lists doubts.", "rev-vdW-DF2": -1.22, "r²SCAN+rVV10": -1.48, "optB88-vdW": -1.12, "RPBE": 0.14}, {"member": "iPr-amd*, 2 in the cell, or 1.3 a nm² (iPr-amd is N,N'-diisopropylacetamidinate, C8H17N2)", "note": "On the lowest proposed path DFT found no saddle, and its start relaxed straight to the products. Its own record lists doubts.", "r²SCAN+rVV10": -1.11, "optB88-vdW": -0.71, "RPBE": 1.07}, {"member": "CH2CHCH2*, 2 in the cell, or 1.7 a nm²", "note": "Its own record lists doubts.", "rev-vdW-DF2": -0.87, "r²SCAN+rVV10": -1.01, "optB88-vdW": -0.8, "RPBE": 0.41}, {"member": "(Cp)*, 3 in the cell, or 1.9 a nm² (Cp is cyclopentadienyl, C5H5)", "note": "The saddle's mode hardly changes the reacting Si–H distance, so it's mainly another motion, such as a turn, a slide or an approach to the slab. Its own record lists doubts.", "rev-vdW-DF2": -0.62, "r²SCAN+rVV10": -0.77, "optB88-vdW": -0.76, "RPBE": 0.64}, {"member": "(EtCp)*, 3 in the cell, or 1.9 a nm² (EtCp is ethylcyclopentadienyl, C7H9)", "note": "The saddle's mode hardly changes the reacting Si–H distance, so it's mainly another motion, such as a turn, a slide or an approach to the slab. Its own record lists doubts.", "rev-vdW-DF2": -0.63, "r²SCAN+rVV10": -0.8, "optB88-vdW": -0.7, "RPBE": 0.77}, {"member": "Me-amd*, 3 in the cell, or 1.9 a nm² (Me-amd is N,N'-dimethylacetamidinate, C4H9N2)", "note": "Its own record lists doubts. ", "rev-vdW-DF2": -0.64, "r²SCAN+rVV10": -0.79, "optB88-vdW": -0.55}, {"member": "acac*, 3 in the cell, or 1.9 a nm² (acac is acetylacetonate, C5H7O2)", "note": "Its own record lists doubts.", "rev-vdW-DF2": -0.13, "r²SCAN+rVV10": -0.29, "optB88-vdW": -0.27, "RPBE": 0.97}, {"member": "dmap*, 3 in the cell, or 1.9 a nm² (dmap is 1-dimethylamino-2-propoxide, C5H12NO)", "note": "Its own record lists doubts. ", "rev-vdW-DF2": -0.89, "r²SCAN+rVV10": -1.11, "optB88-vdW": -0.9, "RPBE": 0.18}, {"member": "PF3*, 3 in the cell, or 2.6 a nm²", "note": "Its own record lists doubts. ", "r²SCAN+rVV10": -1.04, "optB88-vdW": -0.73, "RPBE": 1.01}, {"member": "Si*, 3 in the cell, or 2.6 a nm²", "note": "The saddle's mode hardly changes the reacting Si–H distance, so it's mainly another motion, such as a turn, a slide or an approach to the slab. Its own record lists doubts.", "rev-vdW-DF2": -0.5, "r²SCAN+rVV10": -0.63, "optB88-vdW": -0.45, "RPBE": 0.63}, {"member": "N(CH3)2*, 4 in the cell, or 3.5 a nm²", "note": "Its own record lists doubts.", "rev-vdW-DF2": 0.1, "r²SCAN+rVV10": -0.19, "optB88-vdW": 0.23, "RPBE": 1.87}, {"member": "Cl*, 8 in the cell, or 6.9 a nm²", "note": "Its own record lists doubts. ", "r²SCAN+rVV10": -0.12, "optB88-vdW": 0.42, "RPBE": 1.66}, {"member": "Ni*, 9 in the cell, or 7.8 a nm²", "note": "Its own record lists doubts.", "rev-vdW-DF2": -2.33, "r²SCAN+rVV10": -2.8, "optB88-vdW": -2.22, "RPBE": -1.14}, {"member": "CO*, 10 in the cell, or 8.6 a nm²", "note": "Its own record lists doubts. ", "rev-vdW-DF2": 0.43, "r²SCAN+rVV10": 0.49, "optB88-vdW": 0.37, "RPBE": 1.57}]}]}